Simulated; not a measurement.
{"title": "Diffusion of Ni through RuAl, by Al vacancies", "series": ["Guests in RuAl, on the Al site", "Ni in intermetallic compounds, on a host atom's site"], "method": "Plane-wave PAW DFT in our DFT code, in a neutral periodic cell of the ideal crystal, of fixed size, at 0 K, with no zero-point energy or spin–orbit coupling. The learned potentials PET-MAD-S 1.6 and PET-OMat-S 1.0 proposed starting structures, and give none of the values. r²SCAN relaxed them with quicker settings: a 2×2×2 k-mesh, a smearing of 0.2 eV, coarser grids, larger cores for a host's late metals, and plane waves that fade out around 390 eV. r²SCAN's energies are single points at those structures, on a 5×5×5 mesh (interpolated from a coarser one) with that cutoff at 510 eV and a search for lower electronic and magnetic states, and are extrapolated from a smearing of 0.1 eV to none. PBEsol, RPBE and optB86b-vdW gave single points on the coarse mesh, with spin only where r²SCAN has moments and with those structures stretched to each one's own lattice, and take r²SCAN's correction for the mesh.", "search": "As the barrier was high, each potential led a search of its own. In the one that is kept, the potential found 13 forms and tried 55 paths between them. Over both, r²SCAN made 37 relaxations, screened the saddles that could matter by single points, and made 13 climbing-image elastic bands, from bent starts. No saddle's vibrations were calculated. The search allows one vacancy, within 5.4 Å of the guest, and at most one host atom on a wrong site, so it leaves out clusters of vacancies. This is diffusion through the perfect lattice, while in a real film grain boundaries are often much faster.", "definitions": "The migration barrier is the highest saddle of the lowest path found on which the guest can travel without end, over the defect's lowest form. The pair has to travel as a whole, so the vacancy must also get round the guest, or leave it and come back. A binding energy is positive where the two attract. The activation energies are the highest saddle over the lone guest on its site, with and without the cost of making the vacancy, and hold at low temperature while few guests are paired. But where a vacancy costs less than the binding energy, most guests on these sites are paired in equilibrium, so the one with equilibrium vacancies counts from the pair, and equals the migration barrier. Clusters aren't allowed for. A guest that prefers another sort of site has to pay that difference too. A removed host atom goes to a reservoir at either of two limits. Each is where the host meets that pure element (hexagonal close-packed Ru; face-centred cubic Al) or, if that comes first, where the other element's vacancies cost nothing. Each method has its own limits, which are named as in r²SCAN. These are outer bounds, which ignore antisites, the host's other compounds and any that the guest would form. A relaxation volume is by how much the defect would swell a free crystal, and directions are on the conventional cell's three axes.", "known_errors": "Against measurements, the main method's activation energies with equilibrium vacancies, taken at a pure element's chemical potential or midway between the two and not at these records' narrower limits, were 51% off on average (2.25 eV, and at worst 101% too high, for Mo in MoSi₂) for 10 cases in TiC, ZrC, NbC, NiAl, MoSi₂, TiSi₂, CoSi₂ and TiN, and 9 were too high. That misses our mark for the values. The other functionals erred alike. The cell's size and the search's limits explain a part. The rest, which wasn't tested, is probably that real samples are off stoichiometry, and diffuse by clusters of defects or along boundaries. So diffusion in a real film may be many decades faster. The barrier wasn't checked apart from the other terms. In tests, a final mesh 1.6 times as dense moved 9 barriers by 0.01 eV on average (0.4% of their size, and 0.03 eV at most), and 21 vacancies' formation energies by 0.03 eV on average (1.4% of their size, and 0.13 eV at most). Cells of twice the size moved 14 barriers by 0.09 eV on average (3.0% of their size, and 0.39 eV at most), and 12 vacancies' formation energies by 0.07 eV on average (2.3% of their size, and 0.29 eV at most). VASP in our DFT code's place moved 7 barriers by 0.01 eV on average (0.3% of their size, and 0.02 eV at most), and 4 vacancies' formation energies by 0.01 eV on average (0.3% of their size, and 0.02 eV at most). The search can miss a lower path or form. Of 53 routes that a test searched again, twice as hard and with other potentials, 4 ended with a saddle or a resting form over 0.1 eV lower, and 2 with one that much higher, by up to 23% of the barrier. Binding energies are less sure in proportion. The denser mesh moved 7 of them by 0.03 eV on average (9% of their size, and 0.06 eV at most), and the larger cells moved 10 by 0.04 eV (10%, and 0.14 eV at most).", "doubts": ["Some of these results are doubtful; see the notes after them."], "host": {"name": "RuAl", "structure": "CsCl type", "space_group": "Pm-3m (221)", "r²SCAN lattice constants, Å": [2.983, 2.983, 2.983], "r²SCAN bulk modulus, GPa": 220, "supercell": "108 sites, at least 12.66 Å from their images", "formation energy, eV per atom": {"r²SCAN": -0.71, "PBEsol": -0.63, "RPBE": -0.63, "optB86b-vdW": -0.63}, "r²SCAN mean Bader charges, e": {"Ru": -2.12, "Al": 2.12}, "r²SCAN chemical potentials, in eV from the pure elements'": {"Ru-rich": {"Ru": 0.0, "Al": -1.42}, "Al-rich": {"Ru": -1.42, "Al": 0.0}}}, "values": {"migration barrier, eV": {"r²SCAN": 3.35, "PBEsol": 3.34, "RPBE": 3.02, "optB86b-vdW": 3.11}, "vacancy's formation energy, eV": {"against pure Al": {"r²SCAN": 3.77, "PBEsol": 3.79, "RPBE": 3.54, "optB86b-vdW": 3.7}, "Ru-rich": {"r²SCAN": 2.35, "PBEsol": 2.54, "RPBE": 2.27, "optB86b-vdW": 2.45}, "Al-rich": {"r²SCAN": 3.77, "PBEsol": 3.79, "RPBE": 3.54, "optB86b-vdW": 3.7}}, "activation energy with equilibrium vacancies, eV": {"Ru-rich": {"r²SCAN": 5.62, "PBEsol": 5.71, "RPBE": 5.14, "optB86b-vdW": 5.4}, "Al-rich": {"r²SCAN": 7.05, "PBEsol": 6.96, "RPBE": 6.41, "optB86b-vdW": 6.65}}, "the lone vacancy": "It rebuilds itself, which gains 0.94 eV in r²SCAN with the quicker settings. Empty or shared site: Ru. An atom of Ru stands on a site of Al.", "binding energy of the lowest pair, eV": {"r²SCAN": 0.08, "PBEsol": 0.18, "RPBE": 0.15, "optB86b-vdW": 0.16}, "activation energy at a fixed concentration of vacancies, eV": {"r²SCAN": 3.28, "PBEsol": 3.17, "RPBE": 2.87, "optB86b-vdW": 2.95}, "the path's highest hop that moves the guest": {"in which": "the guest moves 2.45 Å", "its top over the lowest pair, eV": {"r²SCAN": 1.52, "PBEsol": 1.67, "RPBE": 1.44, "optB86b-vdW": 1.57}}, "directions": "That barrier is for travel in all three dimensions.", "agreement": "r²SCAN, PBEsol, RPBE and optB86b-vdW put the migration barrier from 3.02 to 3.35 eV, a spread of 10% of r²SCAN's value."}, "rates": {"about": "Each is log₁₀ of a rate in s⁻¹, as ν exp(−E/kT) with that functional's energy. ν is 4 THz, the frequency in a sine-shaped well of the limiting hop's r²SCAN height, length and mass. That leaves out the entropy and the number of equivalent hops, which can add two or more decades, and an error of 0.1 eV is 0.75 decades at 400 °C.", "one pair's passages over the highest saddle": {"100 °C": {"r²SCAN": -32.7, "PBEsol": -32.5, "RPBE": -28.2, "optB86b-vdW": -29.5}, "400 °C": {"r²SCAN": -12.5, "PBEsol": -12.4, "RPBE": -10.0, "optB86b-vdW": -10.7}, "800 °C": {"r²SCAN": -3.1, "PBEsol": -3.1, "RPBE": -1.6, "optB86b-vdW": -2.0}}}, "the lowest form, in r²SCAN": {"form": "The guest is on a site of Al, 0.01 Å from its centre. Empty or shared site: Ru (5.0 Å from the guest). An atom of Ru (5.1 Å from the guest) stands on a site of Al.", "guest's nearest atoms' distances, Å": {"Ru": [2.53, 2.54, 2.54, 2.54, 2.55, 2.55, 2.55, 2.57], "Al": [2.98, 2.99, 2.99, 2.99, 3.0, 3.0]}, "guest's Bader charge, e": 0.05, "guest's Bader volume, Å³": 10.6, "guest's moment, μB": -0.02, "relaxation volume, Å³": -3.1, "atoms around the guest (x y z from it, Å)": "Ru 1.47 -1.45 -1.47; Ru -1.47 -1.46 -1.47; Ru 1.46 -1.46 1.48; Ru 1.47 1.47 -1.46; Ru -1.48 -1.46 1.48; Ru -1.48 1.49 -1.45; Ru 1.45 1.49 1.48; Ru -1.49 1.47 1.49; Al -0.01 -2.98 0.01; Al -0.01 0.01 -2.99; Al 2.99 0.01 0.02; Al -0.01 2.99 0.01; Al -3.00 0.00 0.00; Al 0.00 0.00 3.00"}, "the highest saddle, in r²SCAN": {"on a hop in which": "an atom of Ru moves 2.85 Å", "that atom's nearest atoms' distances, Å": {"Ni": [2.25], "Ru": [2.32, 2.32, 2.46]}, "guest's nearest atoms' distances, Å": {"Ru": [2.25, 2.58, 2.59, 2.84, 2.84], "Al": [2.32, 2.32, 2.66, 2.66, 2.66, 2.66]}, "guest's Bader charge, e": -1.03, "guest's Bader volume, Å³": 14.4, "guest's moment, μB": 0.03, "relaxation volume, Å³": -1.9, "atoms around the guest (x y z from it, Å)": "Ru 0.00 1.61 -1.58; Al 1.62 -1.18 1.18; Al -1.62 -1.18 1.18; Ru 0.00 -2.55 -0.40; Ru 0.00 0.41 2.56; Al -1.45 1.94 1.11; Al 1.45 1.94 1.11; Al -1.46 -1.10 -1.94; Al 1.46 -1.10 -1.94; Ru 2.75 0.50 -0.49; Ru -2.75 0.50 -0.49"}, "path": {"about": "Energies here are r²SCAN's with the quicker settings, over form A, which is the lowest with the final ones. These hops can be repeated without end, and each round advances the guest by 2.11 Å along [1 1 0] on average.", "forms": {"A": {"energy, eV": 0.0, "form": "The guest is on a site of Al, 0.01 Å from its centre. Empty or shared site: Ru (5.0 Å from the guest). An atom of Ru (5.1 Å from the guest) stands on a site of Al."}, "B": {"energy, eV": -0.03, "form": "The guest is on a site of Al, 0.16 Å from its centre. Empty or shared site: Ru (2.4 Å from the guest). An atom of Ru (2.6 Å from the guest) stands on a site of Al."}, "C": {"energy, eV": 0.92, "form": "The guest is on a site of Al, 0.02 Å from its centre. Empty site: Al (3.0 Å from the guest)."}, "D": {"energy, eV": 0.59, "form": "The guest is on a site of Ru, 0.04 Å from its centre. Empty or shared site: Al (2.6 Å from the guest). An atom of Ru (2.6 Å from the guest) stands on a site of Al."}, "E": {"energy, eV": 0.58, "form": "The guest is on a site of Ru, 0.04 Å from its centre. Empty or shared site: Al (2.6 Å from the guest). An atom of Ru (2.6 Å from the guest) stands on a site of Al."}}, "hops": [{"from": "B", "to": "C", "in which": "an atom of Ru moves 2.2 Å", "top, eV": 1.57}, {"from": "C", "to": "B", "in which": "an atom of Ru moves 2.2 Å", "top, eV": 1.57}, {"from": "B", "to": "D", "in which": "the guest moves 2.45 Å", "top, eV": 1.52}, {"from": "D", "to": "E", "in which": "an atom of Al moves 3.03 Å", "top, eV": 2.9}, {"from": "E", "to": "D", "in which": "an atom of Al moves 3.03 Å", "top, eV": 2.9}, {"from": "D", "to": "D", "in which": "an atom of Ru moves 2.85 Å", "top, eV": 3.34}, {"from": "D", "to": "B", "in which": "the guest moves 2.45 Å", "top, eV": 1.52}]}, "notes_on_the_results": {"doubts": ["With the quicker settings r²SCAN also found a structure 0.22 eV under the lowest pair, in which two or more host atoms are on wrong sites. It isn't counted.", "A host atom's hop limits the path, and atoms can take wrong sites well under its top. Cycles with two host atoms on wrong sites weren't tried, so the barrier is an upper bound.", "The final run for the lone vacancy fell 0.07 eV into another electronic or magnetic state, and the atoms weren't relaxed again."]}, "run_times": ["r²SCAN relaxation of the perfect supercell, in our DFT code (108 atoms): 33 s on 16 vCPUs (AMD EPYC).", "r²SCAN single points at the full cutoff, on the fine mesh with a search for lower electronic states, and on the coarse mesh, in our DFT code, 8 runs (107 to 108 atoms): 940 to 3,419 s each on 16 vCPUs (AMD EPYC, Intel Xeon).", "single points in PBEsol, RPBE, optB86b-vdW, in our DFT code, 4 runs (107 to 108 atoms): 134 to 8,988 s each on 8 vCPUs (AMD EPYC, Intel Xeon).", "relaxations of a reference crystal or molecule in each functional, in our DFT code, 8 runs (1 to 4 atoms): 4 to 18 s each on 8 vCPUs (AMD EPYC).", "a search for forms and paths with the learned potential PET-MAD-S 1.6, which only proposes structures (107 atoms): 946 s on 8 vCPUs (AMD EPYC).", "a stretch of the search for the lowest path, which is many r²SCAN relaxations and elastic bands, in our DFT code, 6 runs (107 atoms): 2,212 to 3,960 s each on 16 vCPUs (AMD EPYC).", "a search for forms and paths with the learned potential PET-OMat-S 1.0, which only proposes structures (107 atoms): 884 s on 8 vCPUs (AMD EPYC).", "a search for single sites' forms with the learned potential PET-MAD-S 1.6, which only proposes structures, 2 runs (107 to 108 atoms): 102 to 123 s each on 4 vCPUs (AMD EPYC, Intel Xeon).", "r²SCAN relaxations of one site, in our DFT code, 2 runs (107 to 108 atoms): 65 to 99 s each on 8 vCPUs (AMD EPYC)."]}